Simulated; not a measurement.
{"formula": "CrSCl", "space_group": "Pmmn", "property": "magnetic ground state among collinear orders", "method": {"name": "r²SCAN+rVV10", "program": "dft", "known_error": "On insulators without a U in our tests, it told rightly whether a magnet has a net moment or is an antiferromagnet in 124 of 135, missed measured ordered moments by 0.4 μB on average, and gave an order to 9 of 22 that really have none. Its competing phases and elements may have used any of our builds. Put on one zero, their energies agreed within 0.13 meV per atom in nine of ten, but about one magnetic run in fifty ended in another state."}, "notes": ["The moments are spins alone, and a site's is that within a sphere whose radius is about 0.4 of its atom's shortest bond.", "Without a U, the gap in r²SCAN+rVV10 of a compound with moments on an open d shell can be several times too narrow."], "caution": "Some of these results are doubtful; see the notes after them.", "values": {"magnetic_order": "ferromagnetic", "kind_of_order_is_decided_in_this_method": false, "net_moment_μB_per_formula_unit": 3.0, "magnetisation_T": 0.58, "site_moments_μB": {"Cr": 2.76, "S": -0.11}, "list_of_orders": [{"order": "parallel spins", "energy_meV_per_magnetic_atom": 0}, {"order": "spins opposed in none of the Cr–Cr pairs at 3.43 Å, none at 3.57 Å, none at 4.76 Å, half at 6.03 Å and all at 7.31 Å", "energy_meV_per_magnetic_atom": 0.1}, {"order": "spins opposed in half of the Cr–Cr pairs at 3.43 Å, 1/4 at 3.57 Å, none at 4.76 Å, 3/4 at 6.03 Å and all at 7.31 Å", "energy_meV_per_magnetic_atom": 17.3}, {"order": "spins opposed in none of the Cr–Cr pairs at 3.43 Å, half at 3.57 Å, all at 4.76 Å, half at 6.03 Å and all at 7.31 Å", "energy_meV_per_magnetic_atom": 37}]}, "structure": {"origin_choice": 2, "cell": {"a": 3.433, "b": 4.764, "c": 7.311}, "sites": [["Cr", "2a", 0.25, 0.25, 0.1393], ["S", "2b", 0.25, 0.75, 0.0858], ["Cl", "2b", 0.25, 0.75, 0.6389]], "relaxed_in": "r²SCAN+rVV10", "starting_structure": "a calculated one, made by putting other elements into a structure from the Materials Project or the Crystallography Open Database and relaxing it with the learned potential PET-OMat"}, "ground_state": {"method": "r²SCAN+rVV10", "program": "dft", "energy_above_hull_meV_per_atom": 0}, "notes_on_the_results": {"notes": ["By their coarse meshes of k-points, the list's energies can be several meV off.", "The magnetic order is undecided, since the lowest states are too close to rank with confidence. One of them has opposed spins and no net moment, and the values are for another. The pairs that S bridges at over 140° are Cr–S–Cr at 4.76 Å (161°).", "This is the lowest state found from 17 collinear starts. The list's distances and energies, per Cr, are from rougher runs with fewer k-points, on the structure relaxed from parallel spins. With the full k-points, and relaxed only where that promised a gain, the best other state lies 0.2 meV per Cr higher. The gap depends on the order: in r²SCAN+rVV10 and on the same k-points, another state, with opposed spins and no net moment, has a gap that is 0.16 eV wider. The list leaves out further states, from +37 up."]}}